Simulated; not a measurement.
{"formula": "Al5C3N", "space_group": "P6_3mc", "property": "Seebeck coefficient against doping and temperature", "of": {"carriers": "electrons"}, "method": {"name": "Boltzmann equation at a constant relaxation time, on r²SCAN's bands with spin–orbit coupling", "program": "The DFT code and BoltzTraP2 26.3.1", "known_error": "In our only tests with gaps over 1 eV in r²SCAN, on three oxides and TiCoSb, whose gaps reach 2.2 eV, it fell short of all 14 measured coefficients, typically by a third. Our checks add no k-points between the lines that a note describes, so a value can occasionally be off by several times what they show, above all where many bands cross near an edge, as in a supercell."}, "notes": ["Each mass is that of one parabolic band with as many electrons and the same conductivity or Seebeck coefficient. Those are of the electrons alone, and count the undoped crystal's own among them.", "The values without an axis are for grains of all orientations side by side.", "While one sign of carrier conducts, the coefficient depends on how the relaxation time changes with energy, and not on its length. The second set of values has scattering in proportion to the density of states, which in doped crystals missed measurements by more, nearly always falling short, and sometimes had the wrong sign.", "The highest power factor is sought among the dopings of 10¹⁷ to 10²¹ per cm³ that give the coefficient the carriers' own sign, and leave the Fermi level within 0.5 eV of the gap.", "Doping only moves the Fermi level in the static crystal's bands, which is crude at 10²¹ per cm³. Phonon drag and polarons are left out, and whether the crystal can be so doped or so heated isn't calculated.", "The remaining notes are on the crystal's structure and ground state.", "A real form can lie above another if it is made at high pressure or temperature. DFT can also misrank two forms, as r²SCAN puts rutile above anatase, and hcp Co above bcc.", "The gap in r²SCAN is typically 20 to 30% too narrow, by our tests."], "caution": "Some of these results are doubtful; see the notes after them.", "structure": {"cell": {"a": 3.289, "c": 21.682}, "sites": [["Al", "2a", 0, 0, 0], ["Al", "2a", 0, 0, 0.1883], ["Al", "2b", "1/3", "2/3", 0.0846], ["Al", "2b", "1/3", "2/3", 0.3028], ["Al", "2b", "1/3", "2/3", 0.8946], ["C", "2a", 0, 0, 0.0985], ["C", "2a", 0, 0, 0.3455], ["C", "2b", "1/3", "2/3", 0.9817], ["N", "2b", "1/3", "2/3", 0.218]], "relaxed_in": "r²SCAN", "starting_structure": "a measured one from the Crystallography Open Database"}, "values": {"net_doping_per_cm3": [1e+18, 1e+19, 1e+20, 1e+21], "seebeck_coefficient_microvolt_per_K": {"300 K": [-480, -286, -119, -26], "600 K": [-578, -381, -195, -52], "900 K": [-616, -434, -241, -75]}, "seebeck_coefficient_with_scattering_by_density_of_states_microvolt_per_K": {"300 K": [-428, -234, -74, -23], "600 K": [-520, -324, -143, -43], "900 K": [-573, -382, -195, -61]}, "seebeck_coefficient_by_axis_microvolt_per_K": {"a": {"300 K": [-483, -289, -122, -27], "600 K": [-584, -387, -201, -54], "900 K": [-621, -440, -247, -77]}, "c": {"300 K": [-464, -269, null, null], "600 K": [null, null, null, null], "900 K": [null, null, null, null]}}, "conductivity_over_relaxation_time_1e18_per_ohm_m_s": {"300 K": [0.076, 0.76, 7.3, 58], "600 K": [0.071, 0.71, 6.9, 57], "900 K": [0.07, 0.67, 6.5, 56]}, "conductivity_over_relaxation_time_by_axis_1e18_per_ohm_m_s": {"a": {"300 K": [0.097, 0.96, 9.5, 84], "600 K": [0.094, 0.93, 9.2, 83], "900 K": [0.095, 0.91, 9.0, 81]}, "c": {"300 K": [0.035, 0.34, null, null], "600 K": [null, null, null, null], "900 K": [null, null, null, null]}}, "undoped_seebeck_coefficient_microvolt_per_K": {"600 K": -688, "900 K": -459}, "undoped_seebeck_coefficient_with_scattering_by_density_of_states_microvolt_per_K": {"600 K": -939, "900 K": -630}, "undoped_seebeck_coefficient_by_axis_microvolt_per_K": {"a": {"600 K": -648, "900 K": -438}, "c": {"600 K": null, "900 K": null}}, "undoped_conductivity_over_relaxation_time_1e18_per_ohm_m_s": {"600 K": 0.00023, "900 K": 0.016}, "undoped_conductivity_over_relaxation_time_by_axis_1e18_per_ohm_m_s": {"a": {"600 K": 0.00031, "900 K": 0.021}, "c": {"600 K": null, "900 K": null}}, "undoped_carriers_of_each_sign_per_cm3": {"600 K": 2700000000000000.0, "900 K": 1.9e+17}, "fermi_level_above_the_conduction_band_bottom_eV": {"300 K": [-0.08, -0.01, 0.08, 0.34], "600 K": [-0.22, -0.09, 0.05, 0.33], "900 K": [-0.37, -0.2, 0.0, 0.33]}, "conductivity_mass_in_electron_masses": {"300 K": [0.37, 0.37, 0.39, 0.48], "600 K": [0.4, 0.4, 0.41, 0.49], "900 K": [0.42, 0.42, 0.43, 0.5]}, "seebeck_mass_in_electron_masses": {"300 K": [0.9, 0.91, 0.96, 0.88], "600 K": [0.97, 0.97, 0.99, 0.88], "900 K": [0.97, 0.97, 0.98, 0.86]}, "highest_power_factor_over_relaxation_time_1e10_W_per_m_K2_s": {"300 K": 10, "600 K": 29, "900 K": 46}, "doping_at_that_power_factor_per_cm3": {"300 K": 1e+20, "600 K": 2e+20, "900 K": 3e+20}, "seebeck_coefficient_at_that_power_factor_microvolt_per_K": {"300 K": -112, "600 K": -139, "900 K": -156}, "gap_of_these_bands_eV": 1.15}, "ground_state": {"method": "r²SCAN", "program": "dft", "energy_above_hull_meV_per_atom": 55, "magnetic_order": "none"}, "notes_on_the_results": {"notes": ["The undoped crystal's own electrons and holes change the coefficient by 10 μV/K or more up to 10¹⁸ per cm³ at 900 K, and the second set's often at heavier doping and lower temperature too. Those values hang on the gap, and on giving electrons and holes the same relaxation time. r²SCAN usually makes a gap too narrow. HSE06 gives these bands a gap of 1.62 eV.", "The bands have a gap of 1.15 eV, against a gap of 1.15 eV without spin–orbit coupling.", "The sums count the calculated bands' states within 1.2 eV of the band edges, with BoltzTraP2's limit on the Fermi function's argument (fd._FD_XMAX) set to 60. For the second set, our script finds the mean squared velocity at each energy in bins of 0.005 meV, on up to eight randomly shifted k-meshes.", "BoltzTraP2 interpolated the bands from 255 k-points that symmetry leaves distinct, and misses further points near the edges by about 1 meV. The crystal's lattice planes lie up to 21.7 Å apart, so each k-point near a band edge was put on a line of 16 across the zone, at right angles to those planes. As a check, the sums were repeated with lines of half as many, and with a Fourier series that is smoother from one line to the next, each time with other random shifts. That changes the given tables of Seebeck coefficients and conductivities by 5% or less, with a coefficient's size taken as at least 86 μV/K and at most 500. Any that it changes by over 5%, or doesn't give, is null, as is an axis's coefficient wherever its conductivity is. So is any mass or power factor that rests on one, or itself changes by over 10%, or whose best doping isn't settled.", "The undoped values hang on the gap, and the coefficient above all on the assumption that electrons and holes have the same relaxation time. At 600 K they hold only for a perfect crystal, since a real one's defects can outnumber so few carriers. At 300 K so few carriers cross the gap that they aren't given.", "The remaining notes are on the crystal's structure and ground state.", "Another structure of this formula, one from the Materials Project in space group P6_3/mmc, lies 9 meV per atom below the crystal."]}, "run_times": {"this_property": ["r²SCAN+SOC single point with band energies, 4 runs (18 atoms, 98 k-points): from 12 s (bands at 32 k-points) to 41 s (bands at 159 k-points) on 16 vCPUs, summing to 91 s.", "BoltzTraP2, band interpolation and Boltzmann transport, 3 runs (18 atoms, 22 bands): from 40 s (147 irreducible k-points) to 96 s (255 irreducible k-points) on 4 vCPUs (AMD EPYC), summing to 3.8 min.", "Together these used 40 vCPU-minutes."]}}